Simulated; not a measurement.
{"formula": "Ti3NbGa2C2", "space_group": "P3m1", "property": "optical response and colour of a metal", "method": {"name": "r²SCAN", "program": "dft", "known_error": "In our tests on 21 metals, its reflectance near 633 nm missed the measured one by 4 percentage points in the median, but by 19 to 28 in copper, TiN and AuAl₂, and in an earlier test by 38 in VN."}, "notes": ["The spectrum is that of independent particles, without local fields or spin–orbit coupling. The free electrons' damping isn't calculated, but taken as 0.1 eV. The transitions between bands are smeared by 0.1 eV, and their lifetimes, which would smooth peaks and dips, are left out.", "A reflectance is a flat surface's at normal incidence, and the colour is that of its mirror reflection in daylight. They and ε are means over polarisations. The film is free-standing and has that mean ε, and the sunlight is AM1.5G. The sphere is far smaller than the wavelength, and a value for a range is a mean over photon energy.", "The lowest plasmon is taken as the first energy at which ε₁ rises through zero with an ε₂ under 2, or under 5 if that zero is sharp. The strongest peak of energy loss can lie far higher. Over 8 eV ε₁ often grazes zero, so the plasmon can be many eV wide, and another zero could have counted. Its energy hasn't been tested against measurement."], "values": {"unscreened_plasma_energy_of_free_electrons_eV": 3.05, "least_unscreened_plasma_energy_over_polarisations_eV": 2.29, "polarisation_of_plasmon_and_onset": "across c", "lowest_plasmon_eV": 17.0, "interband_onset_eV": null, "reflectance_percent": {"450 nm": 50, "550 nm": 48, "633 nm": 49, "650 nm": 49}, "permittivity_at_633_nm": {"ε1": 6.4, "ε2": 20}, "interband_ε2": {"0.5 eV": 36, "0.75 eV": 35, "1 eV": 32, "1.25 eV": 22, "1.5 eV": 23, "2 eV": 19, "3 eV": 15, "5 eV": 13}, "colour_CIELAB": {"L*": 76, "a*": 0, "b*": -1, "C*": 1}, "sunlight_absorbed_by_an_opaque_piece_percent": 48, "daylight_through_a_10_nm_film_percent": 23, "width_of_hyperbolic_range_eV": 0.0, "absorption_of_a_small_sphere_in_water_um2_per_um3": {"400 to 700 nm": 12, "700 to 1350 nm": 5.0}, "mean_interband_ε2_from_800_to_2500_nm": 29}, "structure": {"cell": {"a": 3.074, "c": 13.475}, "sites": [["Ti", "1a", 0, 0, 0], ["Ti", "1a", 0, 0, 0.3252], ["Ti", "1b", "1/3", "2/3", 0.4952], ["Nb", "1b", "1/3", "2/3", 0.8217], ["Ga", "1a", 0, 0, 0.6564], ["Ga", "1b", "1/3", "2/3", 0.1632], ["C", "1c", "2/3", "1/3", 0.4101], ["C", "1c", "2/3", "1/3", 0.917]], "relaxed_in": "r²SCAN", "starting_structure": "a calculated one from the Open Quantum Materials Database"}, "ground_state": {"method": "r²SCAN", "program": "dft", "energy_above_hull_meV_per_atom": 1, "magnetic_order": "none"}, "notes_on_the_results": {"notes": ["The free electrons' plasma energy is 3.05 eV (3.4 across c and 2.3 along c). The plasmon is given for light polarised across c, where the crystal conducts best. That polarisation's ε₁ first rises through zero at 0.61 eV, but with an ε₂ of 37 that is too damped to count as a plasmon. The lowest zero that is sharp, or has little loss, is the plasmon at 17.00 eV.", "Up to 8 eV, the mean ε₂ of the transitions between bands has a local peak of 16 at 4.7 eV. For light polarised across c, the ε₂ of the transitions between bands is already over 1 at 0.3 eV, the lowest energy that is looked at, so no onset is given. A clear window, in which it stays under 1 just above the plasmon, is looked for only where the plasmon lies under 5 eV.", "At 633 nm, depending on the polarisation, it reflects 51% across c and 44% along c, a contrast of 7 points.", "Between 0.5 and 5 eV, a small sphere of it in water absorbs with its most prominent peak at 3.80 eV, where its cross-section for each volume is 29 μm² per μm³ and ε is 1.4 + 12i for the polarisation that absorbs most. By 5 eV that cross-section has risen further, to 39. The sphere's plasmon needs ε₁ near −3.5 and a small ε₂.", "From 4.65 eV to 5.34 eV, ε₁ is negative for one polarisation and positive for another, and that is the widest of several such stretches. But to count as hyperbolic it has to be larger in size than ε₂ in both, and no such range is 0.05 eV wide. Within that stretch it comes nearest at 4.86 eV, where ε is −3.6 + 14i across c and 4.0 + 15i along c."]}, "run_times": {"this_property": ["r²SCAN single point with independent-particle optics (8 atoms, 784 k-points, 98 bands, k·p interpolation between the k-points): 72 s on 4 vCPUs (AMD EPYC)."]}}